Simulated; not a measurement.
{"formula": "Ga2SnSb", "space_group": "I-42d", "property": "plasma frequency and Fermi velocity", "method": {"name": "r²SCAN+rVV10", "program": "The DFT code and BoltzTraP2 26.3.1", "known_error": "In our tests on 28 metals, its plasma frequencies missed the measured ones by 13% in the median and were mostly too high, most of all in the magnets Fe and FeSn, at 1.7 and 2.6 times the measured."}, "notes": ["BoltzTraP2 interpolated the bands from 288 irreducible k-points. The sums over the Fermi surface are at 300 K, without spin–orbit coupling. The plasma frequency is Drude's, unscreened. All electrons are taken to have one mean free path λ, which isn't calculated. Correlations that make electrons heavier are left out."], "values": {"plasma_frequency_eV": 4.22, "rms_fermi_velocity_1e5_m_per_s": 6.13, "resistivity_times_mean_free_path_1e-16_ohm_m2": 19.1, "lowest_plasma_frequency_eV": 4.08, "highest_plasma_frequency_eV": 4.5, "resistivity_times_mean_free_path_along_best_axis_1e-16_ohm_m2": 17.8, "resistivity_times_mean_free_path_along_worst_axis_1e-16_ohm_m2": 19.9}, "structure": {"cell": {"a": 6.171, "c": 12.012}, "sites": [["Ga", "8d", 0.2495, 0.25, 0.125], ["Sn", "4a", 0, 0, 0], ["Sb", "4b", 0, 0, 0.5]], "relaxed_in": "r²SCAN+rVV10", "starting_structure": "a calculated one from the Alexandria database"}, "ground_state": {"method": "r²SCAN+rVV10", "program": "dft", "energy_above_hull_meV_per_atom": 100, "magnetic_order": "none"}, "notes_on_the_results": {"notes": ["The plasma frequency is 4.08 eV in the ab plane and 4.50 along c, with a root mean square of 4.22. On their own k-mesh, these sums have 0.52 states per eV and atom at the Fermi level.", "The resistivity times λ is 19.9 × 10⁻¹⁶ Ω m² in the ab plane and 17.8 along c, with a harmonic mean of 19.1."]}, "run_times": {"this_property": ["r²SCAN+rVV10 single point with band energies (8 atoms, 200 k-points, bands at 46 k-points): 18 s on 4 vCPUs (AMD EPYC).", "r²SCAN+rVV10 single point with band energies, 4 runs (8 atoms, 200 k-points): from 13 s (bands at 100 k-points) to 42 s (bands at 288 k-points) on 16 vCPUs, summing to 1.7 min.", "BoltzTraP2, band interpolation and Boltzmann transport, 3 runs (8 atoms, 4 bands): from 5 s (288 irreducible k-points) to 7 s (46 irreducible k-points) on 4 vCPUs (AMD EPYC), summing to 18 s.", "Together these used 30 vCPU-minutes."]}}